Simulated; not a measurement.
{"formula": "Fe2RhPt", "space_group": "P4/mmm", "property": "electric field gradients and quadrupole couplings", "method": {"name": "r²SCAN", "program": "dft", "known_error": "These runs use the DFT code's usual PAW data, as the ground state did."}, "notes": ["The gradients are for atoms at rest. Vzz is the tensor's principal value of largest size.", "Spin–orbit coupling is left out, which can move the gradients at and beside Pt. In our tests it moved some heavy elements' by next to nothing, and Bi's in Bi₂Se₃ by over half.", "We haven't compared a gradient at Pt with measurement, so the known error doesn't cover it.", "The gradients are those of the magnetic state, whose order, uneven filling of the orbitals or slight distortion can give a site a gradient or an asymmetry that the structure's symmetry forbids. Where it makes a site's atoms differ, the largest is given.", "The remaining notes are on the crystal's structure and ground state.", "r²SCAN puts the magnetic metals Cr, Fe and Co too low in energy beside many of their compounds, so one that has been made can seem unstable, most of all where that element is among its competing phases.", "r²SCAN can give a metal moments that are too large, or that the real one lacks, and can choose the wrong order."], "caution": "Some of these results are doubtful; see the notes after them.", "structure": {"cell": {"a": 2.791, "c": 6.952}, "sites": [["Fe", "2g", 0, 0, 0.2411], ["Rh", "1c", 0.5, 0.5, 0], ["Pt", "1d", 0.5, 0.5, 0.5]], "relaxed_in": "r²SCAN", "starting_structure": "a calculated one from the Alexandria database"}, "values": {"sites": {"Fe": {"Vzz_1e21_V_per_m2": -0.7, "asymmetry": 0.0}, "Rh": {"Vzz_1e21_V_per_m2": 2.18, "asymmetry": 0.0}, "Pt": {"Vzz_1e21_V_per_m2": 5.77, "asymmetry": 0.0, "Vzz_axis": "along c"}}}, "ground_state": {"method": "r²SCAN", "program": "dft", "energy_above_hull_meV_per_atom": 31, "magnetic_order": "antiferromagnetic"}, "notes_on_the_results": {"notes": ["By Löwdin's projections in the DFT code, Pt's d orbitals hold 9.06 electrons, and dxy + dx²−y² − (dxz + dyz)/2 − dz² is −0.05, with z along the axis of Vzz. These counts move charge from anions to cations, so they compare only between sites with like neighbours, and to about 0.03 electron. A positive imbalance makes Vzz more positive, but uneven p orbitals, which aren't counted, often outweigh it.", "The gradient at Pt is what is left of large parts that cancel.", "At Fe and Rh, a coarser mesh of k-points may change the gradient by up to a quarter, or by 0.04 × 10²¹ V/m² where it is small."]}, "run_times": {"this_property": ["r²SCAN single point with electric field gradients (8 atoms, 3,600 k-points, spin-polarised): 31 s on 16 vCPUs (Intel Xeon).", "r²SCAN single point with electric field gradients on a coarser k-mesh as a check (8 atoms, 1,728 k-points, spin-polarised): 64 s on 4 vCPUs (Intel Xeon).", "r²SCAN single point (8 atoms, 810 k-points, spin-polarised): 47 s on 4 vCPUs (Intel Xeon).", "Together these used 16 vCPU-minutes."]}}